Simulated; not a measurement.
{"formula": "ZrCrB4", "space_group": "Cmmm", "property": "Bader charges", "method": {"name": "r²SCAN, with Bader's analysis of the density", "program": "our DFT code", "known_error": "In our tests on over 100 crystals, our DFT code's and VASP's mean charges of an element differed by 0.01 e in the median, and by about 0.3 e at most, in perchlorates, where our DFT code's match a calculation with all the electrons."}, "notes": ["Sites are numbered by element in the order of the structure's list, and are given only where an element's atoms differ by 0.05 e or more.", "A Bader charge is not an oxidation state: in a salt it's usually smaller, and in an alloy it also counts how the atoms share the space.", "Our own script averages the atoms' charges, and gives any maximum of the density on a bond between two like atoms of a non-metal or metalloid to those atoms.", "Electrons between the atoms, as in an electride, count as an atom's unless the density has a maximum there.", "The remaining notes are on the crystal's structure and ground state.", "r²SCAN can give a metal moments that are too large, or that the real one lacks, and can choose the wrong order."], "structure": {"cell": {"a": 7.168, "b": 9.182, "c": 3.299}, "sites": [["Zr", "4i", 0, 0.1985, 0], ["Cr", "4g", 0.3286, 0, 0], ["B", "4h", 0.1211, 0, 0.5], ["B", "4j", 0, 0.4064, 0.5], ["B", "8q", 0.2245, 0.3413, 0.5]], "relaxed_in": "r²SCAN", "starting_structure": "a calculated one, made by putting other elements into a structure from the Materials Project or the Crystallography Open Database and relaxing it with the learned potential PET-OMat"}, "values": {"mean_charges_e": {"Zr": 1.82, "Cr": 0.87, "B": -0.67}, "charges_of_unlike_sites_e": {"B1": -0.71, "B2": -0.73, "B3": -0.62}, "mean_basin_volumes_Å3": {"Zr": 11.7, "Cr": 8.8, "B": 8.4}}, "ground_state": {"method": "r²SCAN", "program": "our DFT code", "energy_above_hull_meV_per_atom": 0, "magnetic_order": "antiferromagnetic"}, "run_times": {"this_property": ["Our DFT code, r²SCAN single point with Bader charges (24 atoms, 400 k-points, spin-polarised): 44 s on 16 vCPUs (AMD EPYC)."]}}